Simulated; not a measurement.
{"formula": "BaAl2Cl8", "space_group": "P2/c", "property": "lattice thermal conductivity", "of": {"temperature_K": 300}, "method": {"name": "the phonons' Boltzmann equation with three-phonon, four-phonon and isotope scattering, and wave-like tunnelling between branches, on forces from r²SCAN+rVV10", "program": "The DFT code, phono3py 4.13 and FourPhonon 1.3, with our own scripts for the force constants", "known_error": "In our tests near 300 K, some in PBEsol, crystals that were too anharmonic for this method or had imaginary modes came out at 0.3 to 4 times the measured value."}, "notes": ["The crystal is taken as perfectly ordered, and any mixing of its elements on one kind of site, as in a solid solution, would usually lower the conductivity, and greatly if their masses differ widely.", "An element's sites are numbered in the order in which the structure lists them.", "Wavevectors q are in the reciprocal axes of the conventional cell.", "The remaining notes are on the crystal's structure and ground state.", "The gap of a halide in r²SCAN+rVV10 is typically 25 to 35% too narrow, by our tests."], "caution": "Some of these results are doubtful; see the notes after them.", "values": {"conductivity_W_per_m_K": null}, "structure": {"cell": {"a": 7.541, "b": 7.114, "c": 12.41, "beta": 102.79}, "sites": [["Ba", "2e", 0, 0.1405, 0.25], ["Al", "4g", 0.2114, 0.2807, 0.947], ["Cl", "4g", 0.0728, 0.208, 0.602], ["Cl", "4g", 0.2602, 0.4441, 0.3897], ["Cl", "4g", 0.2929, 0.28, 0.1239], ["Cl", "4g", 0.3554, 0.0749, 0.8734]], "relaxed_in": "r²SCAN+rVV10", "starting_structure": "a calculated one from the Materials Project"}, "ground_state": {"method": "r²SCAN+rVV10", "program": "dft", "energy_above_hull_meV_per_atom": 0, "magnetic_order": "none"}, "notes_on_the_results": {"notes": ["The conductivity isn't settled, since at 300 K the calculated widths of its phonons are on average 13.9% of their frequencies, and we trust this perturbation theory only up to 8%. Without four-phonon scattering, whose calculated rates are unsure once they are so high, the mean width would be 7.5%. The fitted force constants give no imaginary phonon.", "Much of the heat would pass by tunnelling between modes, which this method overestimates in a crystal of weakly bound layers, chains or molecules. The solution itself came to 0.30 W/(m K), as a mean over directions. That and the figures below may be far off, and count as no values. In our tests, crystals that were too anharmonic mostly came out at 0.4 to 0.9 times their measured conductivities, but CuI at 4 times. The force constants were fitted to the forces in 70 randomly displaced supercells, with Born charges found by perturbation theory with r²SCAN.", "By direction, the solution came to 0.23 W/(m K) along a, 0.34 along b and 0.33 along c. The lowest isn't settled, since much of it is tunnelling between modes, which this method overestimates across weakly bound layers or chains.", "The heat capacity is 1.26 MJ/(m³ K). In displacements as large as classical thermal motion's, the cubic forces are 21% of the harmonic ones. The strongest bonds set that figure, which says little of a loosely held atom. Over all the modes, most of which carry little heat, the phonons' widths are on average 13.9% of their frequencies, and would be 7.5% without four-phonon scattering. Four-phonon collisions make 37% of the scattering of those that carry the heat.", "Half of the heat is carried by phonons below 23 cm⁻¹, and nine tenths below 139, in a spectrum that reaches 536 and whose widest gap runs from 213 to 347. Half is carried by free paths of over 1.3 nm, in modes that hold 1.6% of the heat capacity. Half is carried by phonons that are faster than 1.1 km/s, and half by those that live longer than 1.1 ps. These medians follow whichever modes still carry the heat, so more scattering can raise them.", "By frequency, in steps of 50 cm⁻¹ from zero, the shares of the heat are 70, 16, 5, 3, 1, 0, 0, 0, 0 and 2%, with 4% above 500. By branch, counted from the lowest at each wavevector, the first 6 carry 22, 21, 12, 5, 3 and 2%, and the other 60 together 35%.", "These are the 8 modes with the largest shares of the heat on this mesh of 315 wavevectors, each with its number of equivalent wavevectors, its frequency, speed and lifetime, and their joint share: branch 3 at q = (1/7, 0, 0), ×2, 14 cm⁻¹, 2.1 km/s, 7.5 ps, 3.3%; branch 1 at q = (0, 0, 1/5), ×2, 7 cm⁻¹, 1.3 km/s, 16 ps, 2.1%; branch 2 at q = (1/7, 1/9, 0), ×4, 12 cm⁻¹, 1.6 km/s, 5.5 ps, 2.1%; branch 3 at q = (1/7, 0, −1/5), ×2, 20 cm⁻¹, 2.5 km/s, 3.6 ps, 2.0%; branch 2 at q = (0, 1/9, 0), ×2, 10 cm⁻¹, 1.8 km/s, 8.0 ps, 2.0%; branch 1 at q = (1/7, 1/9, −1/5), ×4, 10 cm⁻¹, 1.5 km/s, 6.3 ps, 2.0%; branch 2 at q = (1/7, 0, 0), ×2, 8 cm⁻¹, 1.1 km/s, 15 ps, 1.9%; branch 1 at q = (1/7, 0, 0), ×2, 8 cm⁻¹, 1.4 km/s, 9.2 ps, 1.7%. The modes nearest Γ also stand for the longer waves that the mesh misses, so their shares, and those of the lowest frequencies, depend on the mesh. The four-phonon rates are sampled at random, so the lifetime and share of a mode that is scattered mostly that way can be far off.", "It would be 25% higher without four-phonon scattering, the same with one isotope of each element, and the same by relaxation times. Tunnelling between modes gives 72% of it, or 0.21 W/(m K), which is left out of the shares of the heat above. Our own correction for the longest sound waves, which phono3py's mesh samples poorly, gives 4% of the conductivity. In grains of 100 nm, whose walls scatter every phonon, it is 0.30 W/(m K), or 100% as much. That includes 0.21 W/(m K) of tunnelling, which was calculated again with the walls' scattering added to the modes' widths. Of the heat in those grains, tunnelling aside, half is carried below 25 cm⁻¹ and nine tenths below 144, and the lowest three branches carry 53%. Tunnelling isn't calculated again for the mean values without four-phonon scattering and with one isotope of each element, but is held at 0.21 W/(m K).", "By the fitted force constants, the lowest optical mode at Γ is 20 cm⁻¹, with 75% of its kinetic energy on Cl (30% on Cl2 and 19% on Cl1) and 22% on Ba; and the lowest mode of the waves that double the cell, at q = (1/2, 0, 0), is 9 cm⁻¹, with 59% of its kinetic energy on Cl (19% on Cl1 and 15% on Cl2) and 32% on Ba. Under 40 cm⁻¹ the fit can be off by tens of cm⁻¹, and can hide a weak instability. A mode can be low because its atoms are heavy, so these shares needn't show which atom is held most loosely.", "At 300 K its phonons are strongly damped. Heat then also shifts their frequencies, which is left out, and can change the value by a third or more.", "In its harmonic spectrum, by frozen waves, a mode at Γ or on the zone's boundary is too soft, beside the calculation's noise, to be sure of its frequency or that it's real.", "The remaining notes are on the crystal's structure and ground state.", "Learned potentials relaxed some other structures of this formula and put them higher, and DFT didn't calculate them, so one may still be lower."]}, "run_times": {"this_property": ["Drawing of randomly displaced supercells: 1 s on 4 vCPUs (AMD EPYC).", "r²SCAN+rVV10 single point, 74 runs: from 7 s (66 atoms, 2 k-points) to 25 s (110 atoms, 4 k-points) on 16 vCPUs, summing to 17 min.", "r²SCAN DFPT permittivity and Born charges with their ground state (22 atoms, 18 k-points, further k-points of its own for the field's response): 21 s on 16 vCPUs (AMD EPYC).", "phono3py and FourPhonon, phonon Boltzmann transport with three-phonon scattering and randomly sampled four-phonon processes, after a fit of force constants to given forces (22 atoms, 315 three-phonon q-points): 6.9 min on 16 vCPUs (AMD EPYC).", "Together these used 6.5 vCPU-hours."]}}